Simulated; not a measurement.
{"formula": "Rb3Ce3NpS8", "space_group": "R-3m", "property": "electric field gradients and quadrupole couplings", "method": {"name": "r²SCAN+rVV10", "program": "dft", "known_error": "In our tests on 74 crystals, none a known magnet or with a U, 83 quadrupole couplings lay typically 10% from the measured ones, but small ones can be far off, and in four salts with nearly degenerate d orbitals Fe's Mössbauer splittings were mostly 1.6 to 3 times too large."}, "notes": ["The gradients are for atoms at rest. Vzz is the tensor's principal value of largest size. A coupling is the size of eQVzz/h, for the isotope's tabulated quadrupole moment Q (Stone, IAEA, INDC(NDS)-0833, 2021). A site's number counts its element's sites in the structure's order.", "Spin–orbit coupling is left out, which can move the gradients at and beside Ce and Np. In our tests it moved some heavy elements' by next to nothing, and Bi's in Bi₂Se₃ by over half.", "The gradients are those of the magnetic state, whose order, uneven filling of the orbitals or slight distortion can give a site a gradient or an asymmetry that the structure's symmetry forbids. Where it makes a site's atoms differ, the largest is given. An NQR line leaves out the hyperfine field of that order, which would split it.", "The remaining notes are on the crystal's structure and ground state.", "r²SCAN leaves the 4f electron of trivalent Ce at the Fermi level, which can make an insulator a metal. A partly filled 4f shell has several states in r²SCAN, and a calculation can end in one that is up to 0.1 eV per atom above the lowest.", "A partly filled 5f shell has several states in r²SCAN, and a calculation can end in one that is up to 0.1 eV per atom above the lowest, with another gap and another ranking of the magnetic orders.", "The ground state's moments on neptunium are the spins alone, without the orbital moments that spin–orbit coupling brings. The real moments on neptunium, and their order, may be quite different, or they may vanish.", "r²SCAN puts the filled 5f levels of neptunium too high and the empty ones too low, so the real gap may be much wider than r²SCAN's.", "The ground state's two gaps alone don't show whether spin–orbit coupling has inverted the bands.", "r²SCAN+rVV10 can choose the wrong magnetic order, or give one to a crystal that really has none."], "structure": {"cell": {"a": 8.361, "c": 23.046}, "sites": [["Rb", "9d", 0.5, 0, 0.5], ["Ce", "9e", 0.5, 0, 0], ["Np", "3a", 0, 0, 0], ["S", "6c", 0, 0, 0.2674], ["S", "18h", 0.1593, 0.8407, 0.0632]], "relaxed_in": "r²SCAN+rVV10", "starting_structure": "a calculated one from the Alexandria database"}, "values": {"sites": {"Rb": {"Vzz_1e21_V_per_m2": -5.13, "asymmetry": 0.31, "Vzz_axis": "along c", "isotope": "87Rb", "quadrupole_coupling_size_MHz": 16.6, "highest_NQR_line_MHz": 8.41}, "Ce": {"Vzz_1e21_V_per_m2": null}, "Np": {"Vzz_1e21_V_per_m2": null}, "S1": {"Vzz_1e21_V_per_m2": 0.76, "asymmetry": 0.0, "isotope": "33S", "quadrupole_coupling_size_MHz": 1.27, "highest_NQR_line_MHz": 0.636}, "S2": {"Vzz_1e21_V_per_m2": -0.58, "asymmetry": 0.79, "isotope": "33S", "quadrupole_coupling_size_MHz": 0.981, "highest_NQR_line_MHz": 0.539}}}, "ground_state": {"method": "r²SCAN+rVV10", "program": "dft", "energy_above_hull_meV_per_atom": 18, "magnetic_order": "ferromagnetic", "kind_of_order_is_decided_in_this_method": false}, "notes_on_the_results": {"notes": ["In 10²¹ V/m², Vzz comes out as +6.91 (asymmetry 0.14) at Ce and +16.7 (asymmetry 0.00) at Np. That isn't given as a value, since the f shell may be partly filled, and this calculation can't be relied on for which of its orbitals are filled."]}, "run_times": {"this_property": ["r²SCAN+rVV10 single point with electric field gradients (15 atoms, 256 k-points, spin-polarised): 4.3 min on 16 vCPUs (Intel Xeon)."]}}